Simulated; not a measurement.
{"formula": "Ba2GeSe", "space_group": "Cmcm", "property": "relaxed structure and formation energy", "method": {"name": "r²SCAN+rVV10", "program": "dft", "known_error": "On compounds with a large volume per atom in our tests, it missed measured formation enthalpies by 0.06 eV per atom and volumes by 1.7% on average. Its competing phases and elements may have used one too. Put on one zero, their energies agreed within 0.13 meV per atom in nine of ten, but about one magnetic run in fifty ended in another state."}, "notes": ["A learned potential took the relaxation's first steps, and DFT finished it. No distortion of lower symmetry was looked for, except any that an order of spins or orbitals brings, so the crystal may be unstable against one.", "The hull is built from a list of measured and predicted phases of these elements, in the same method. Most of those were relaxed by a learned potential and then loosely by DFT, which in a few left the potential's cell as it was.", "The states at the Fermi level are averaged over about 0.1 eV.", "A label such as Ba1 counts that element's sites, in the structure's order.", "The formation energy is relative to bcc Ba, diamond Ge and trigonal Se.", "Our list of phases has no other structure of this formula, so none was compared."], "structure": {"cell": {"a": 4.896, "b": 25.696, "c": 4.441}, "sites": [["Ba", "4c", 0, 0.0627, 0.25], ["Ba", "4c", 0, 0.3156, 0.25], ["Ge", "4c", 0, 0.4698, 0.25], ["Se", "4c", 0, 0.1892, 0.25]], "relaxed_in": "r²SCAN+rVV10", "before_relaxation": {"source": "a calculated one from the Alexandria database", "space_group": "Cmcm", "cell": {"a": 4.921, "b": 26.272, "c": 4.506}, "sites": [["Ba", "4c", 0, 0.0632, 0.25], ["Ba", "4c", 0, 0.3136, 0.25], ["Ge", "4c", 0, 0.4703, 0.25], ["Se", "4c", 0, 0.1887, 0.25]]}}, "values": {"formation_energy_eV_per_atom": -1.529, "energy_above_hull_meV_per_atom": 39, "cohesive_energy_eV_per_atom": 4.33, "band_gap_eV": 0.0, "states_at_fermi_level_per_eV_per_atom": 0.21, "unenhanced_sommerfeld_coefficient_mJ_per_K2_per_mol_of_atoms": 0.5, "density_g_per_cm3": 5.07, "volume_Å3_per_atom": 34.93, "magnetic_order": "none", "dimensions_of_bonding": 3, "is_polar": false, "nearest_neighbours_Å": {"Ge–Ge": 2.71, "Ba–Se": 3.25}, "neighbours": {"Ba1": "1 Se at 3.25 Å and 6 Ge (4 at 3.41 and 2 at 3.42 Å)", "Ba2": "5 Se (1 at 3.25 and 4 at 3.31 Å) and 1 Ge at 3.96 Å [BaSe₅ square pyramid]", "Ge": "2 Ge at 2.71 Å (110° apart) and 7 Ba (4 at 3.41, 2 at 3.42 and 1 at 3.96 Å)", "Se": "6 Ba (2 at 3.25 and 4 at 3.31 Å) [SeBa₆ octahedron, angles 84 to 95°]"}, "shortest_distances_of_other_pairs_Å": {"Ba–Ba": 3.91}, "lowest_mixture_of_other_formulas": [{"formula": "BaGe", "space_group": "Cmcm", "share_of_atoms": 0.5, "formation_energy_eV_per_atom": -0.743, "structure_is_from": "the Materials Project"}, {"formula": "BaSe", "space_group": "Fm-3m", "share_of_atoms": 0.5, "formation_energy_eV_per_atom": -2.395, "structure_is_from": "the Materials Project"}], "energy_above_that_mixture_meV_per_atom": 39}, "notes_on_the_results": {"notes": ["Through its 1 Se, Ba1 shares corners with 5 Ba (Ba–Se–Ba 88 to 180°). Through its 5 Se, Ba2 shares edges with 8 Ba, and corners with 9 Ba (Ba–Se–Ba 88 to 180°). That count leaves out Ge.", "The relaxed crystal is itself among the listed phases, one from Alexandria.", "No moments survive from a start with parallel spins.", "It has no gap, as the valence and conduction bands overlap, by at least 0.57 eV."]}, "run_times": {"relaxation_and_ground_state": ["The learned potential PET-MAD, first guess at the structure, which DFT may not use (8 atoms): 20 s on 4 vCPUs (Intel Xeon).", "r²SCAN+rVV10 single point, 4 runs (8 atoms): from 12 s (120 k-points, light settings) to 39 s (30 k-points, spin-polarised) on 4 vCPUs, summing to 95 s.", "r²SCAN+rVV10 relaxation (8 atoms, 144 k-points, 6 steps): 69 s on 4 vCPUs (Intel Xeon Platinum 8259CL).", "r²SCAN+rVV10 single point with band energies, 3 runs (8 atoms, 168 k-points): from 13 s (bands at 25 k-points) to 28 s (bands at 166 k-points) on 4 vCPUs, summing to 59 s.", "r²SCAN+rVV10 single point with band energies (8 atoms, 168 k-points, bands at 485 k-points): 40 s on 16 vCPUs (AMD EPYC).", "Together these used 27 vCPU-minutes."]}}